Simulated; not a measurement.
{"formula": "Sc3BiPO", "space_group": "P2_1/m", "property": "optical response and colour of a metal", "method": {"name": "r²SCAN", "program": "dft", "known_error": "In our tests on 21 metals, its reflectance near 633 nm missed the measured one by 4 percentage points in the median, but by 19 to 28 in copper, TiN and AuAl₂, and in an earlier test by 38 in VN."}, "notes": ["The spectrum is that of independent particles, without local fields or spin–orbit coupling. The free electrons' damping isn't calculated, but taken as 0.1 eV. The transitions between bands are smeared by 0.1 eV, and their lifetimes, which would smooth peaks and dips, are left out.", "A reflectance is a flat surface's at normal incidence, and the colour is that of its mirror reflection in daylight. They and ε are means over polarisations. The film is free-standing and has that mean ε, and the sunlight is AM1.5G. The sphere is far smaller than the wavelength, and a value for a range is a mean over photon energy.", "The lowest plasmon is taken as the first energy at which ε₁ rises through zero with an ε₂ under 2, or under 5 if that zero is sharp. The strongest peak of energy loss can lie far higher. Over 8 eV ε₁ often grazes zero, so the plasmon can be many eV wide, and another zero could have counted. Its energy hasn't been tested against measurement."], "structure": {"cell": {"a": 8.22, "b": 3.83, "c": 8.329, "beta": 102.91}, "sites": [["Sc", "2e", 0.0698, 0.25, 0.3531], ["Sc", "2e", 0.3419, 0.25, 0.9819], ["Sc", "2e", 0.6293, 0.25, 0.3428], ["Bi", "2e", 0.6779, 0.25, 0.7213], ["P", "2e", 0.1527, 0.25, 0.6717], ["O", "2e", 0.5909, 0.25, 0.0886]], "relaxed_in": "r²SCAN", "starting_structure": "a calculated one from the Alexandria database"}, "values": {"unscreened_plasma_energy_of_free_electrons_eV": 2.05, "least_unscreened_plasma_energy_over_polarisations_eV": 1.41, "polarisation_of_plasmon_and_onset": "in the direction in which the crystal conducts best", "lowest_plasmon_eV": 15.25, "interband_onset_eV": null, "reflectance_percent": {"450 nm": 39, "550 nm": 40, "633 nm": 37, "650 nm": 37}, "permittivity_at_633_nm": {"ε1": 11, "ε2": 9.6}, "interband_ε2": {"0.5 eV": 20, "0.75 eV": 13, "1 eV": 8.2, "1.25 eV": 5.8, "1.5 eV": 5.8, "2 eV": 9.7, "3 eV": 10, "5 eV": 7.2}, "colour_CIELAB": {"L*": 69, "a*": -3, "b*": 0, "C*": 3}, "sunlight_absorbed_by_an_opaque_piece_percent": 62, "daylight_through_a_10_nm_film_percent": 35, "width_of_hyperbolic_range_eV": 0.0, "absorption_of_a_small_sphere_in_water_um2_per_um3": {"400 to 700 nm": 12, "700 to 1350 nm": 6.5}, "mean_interband_ε2_from_800_to_2500_nm": 9.7}, "ground_state": {"method": "r²SCAN", "program": "dft", "energy_above_hull_meV_per_atom": 95, "magnetic_order": "none"}, "notes_on_the_results": {"notes": ["The free electrons' plasma energy is 2.05 eV (2.6 along b, 2.0 nearly perpendicular to the bc plane and 1.4 at 5° from c). The plasmon is given for light polarised in the direction in which the crystal conducts best. That polarisation's ε₁ first rises through zero at 1.13 eV, but with an ε₂ of 7.0 that is too damped to count as a plasmon. The lowest zero that is sharp, or has little loss, is the plasmon at 15.25 eV.", "Up to 8 eV, the mean ε₂ of the transitions between bands has a local peak of 13 at 2.4 eV. For light polarised in the direction in which the crystal conducts best, the ε₂ of the transitions between bands is already over 1 at 0.3 eV, the lowest energy that is looked at, so no onset is given. A clear window, in which it stays under 1 just above the plasmon, is looked for only where the plasmon lies under 5 eV.", "Between 0.5 and 5 eV, a small sphere of it in water absorbs with its most prominent peak at 1.10 eV, where its cross-section for each volume is 8.8 μm² per μm³ and ε is −0.74 + 7.4i for the polarisation that absorbs most. By 5 eV that cross-section has risen further, to 59. The sphere's plasmon needs ε₁ near −3.5 and a small ε₂.", "From 3.83 eV to 5.34 eV, ε₁ is negative for one polarisation and positive for another, and that is the widest of several such stretches. But to count as hyperbolic it has to be larger in size than ε₂ in both, and no such range is 0.05 eV wide. Within that stretch it comes nearest at 4.92 eV, where ε is −1.0 + 6.8i at 5° from a and 1.0 + 7.0i along b."]}, "run_times": {"this_property": ["r²SCAN single point with independent-particle optics (12 atoms, 252 k-points, 163 bands, k·p interpolation between the k-points): 1.7 min on 16 vCPUs (Intel Xeon)."]}}